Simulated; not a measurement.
{"formula": "CaUSi2O7", "space_group": "C2", "property": "band gap", "method": {"name": "HSE06, without phonons or spin–orbit coupling", "program": "dft", "known_error": "We have no test on such magnets, and in our tests on four magnetic dioxides of actinides HSE06 missed the measured gap by 0.3 eV on average."}, "notes": ["The least direct gap is taken within one spin.", "Spin–orbit coupling, which is left out, splits a partly filled f shell, and may change this gap markedly.", "Coordinates of k are in the reciprocal axes of the conventional cell.", "The remaining notes are on the crystal's structure and ground state.", "The ground state's moments on uranium are the spins alone, without the orbital moments that spin–orbit coupling brings. The real moments on uranium, and their order, may be quite different, or they may vanish.", "r²SCAN+U can choose the wrong magnetic order, or give one to a crystal that really has none."], "caution": "The crystal's structure or ground state is in some doubt; see the notes after the results.", "values": {"band_gap_eV": 3.4, "gap_type": "indirect", "valence_top_at": "zone-boundary point k = (0, 1, 0.5)", "conduction_bottom_at": "Γ", "least_direct_gap_eV": 3.49, "least_direct_gap_at": "zone-boundary point k = (0.5, 0.5, 0)", "band_gap_with_spin_orbit_eV": null, "sizes_of_the_largest_moments_within_atomic_spheres_μB": {"U": 1.69}}, "structure": {"cell": {"a": 7.025, "b": 9.101, "c": 4.751, "beta": 101.86}, "sites": [["Ca", "2a", 0, 0, 0], ["U", "2a", 0, 0.6111, 0], ["Si", "4c", 0.2131, 0.2997, 0.4144], ["O", "2b", 0, 0.2882, 0.5], ["O", "4c", 0.1269, 0.7998, 0.2848], ["O", "4c", 0.222, 0.4503, 0.2304], ["O", "4c", 0.2426, 0.1567, 0.2223]], "relaxed_in": "r²SCAN+U (U = 1 eV on uranium)", "starting_structure": "a calculated one from the Alexandria database"}, "ground_state": {"method": "r²SCAN+U", "program": "dft", "energy_above_hull_meV_per_atom": 27, "band_gap_eV": 2.03, "band_gap_with_spin_orbit_eV": 1.84, "magnetic_order": "ferromagnetic", "kind_of_order_is_decided_in_this_method": false}, "notes_on_the_results": {"notes": ["Both edges belong to the majority spin.", "HSE06 with spin–orbit coupling isn't set up here for magnets. The change that the coupling makes in r²SCAN+U would leave a gap of 3.21 eV, but what it does to this partly filled shell there needn't hold in HSE06.", "The remaining notes are on the crystal's structure and ground state.", "The magnetic order is undecided, since the lowest states are too close to rank with confidence.", "The gap depends on the order: in r²SCAN+U and on the same k-points, another state, with opposed spins and no net moment, has a gap that is 0.12 eV wider."]}, "run_times": {"this_property": ["HSE06 single point with band energies, 2 runs (11 atoms, 54 k-points, bands at 5 k-points, spin-polarised): 3.3 to 3.6 min each on 16 vCPUs (Intel Xeon).", "PBEsol+U single point, 2 runs (11 atoms, 3×3×3 k-mesh, spin-polarised): 15 to 27 s each on 4 vCPUs (Intel Xeon).", "PBEsol+U search for the lowest filling of the orbitals (11 atoms, 3×3×3 k-mesh, spin-polarised, light settings): 56 s on 4 vCPUs (Intel Xeon).", "Together these used 2.0 vCPU-hours."]}}